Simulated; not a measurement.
{"formula": "CuH", "space_group": "P6_3mc", "property": "the elastic constants, and the bulk, shear and Young's moduli", "method": {"name": "small strains, starting from the crystal as relaxed in vdW-DF2", "program": "VASP 6.6.1", "run_in": "vdW-DF2", "as_run": ["VASP strained the relaxed crystal, in vdW-DF2."], "in_general": "The cell is strained slightly along each independent direction, its atoms are relaxed, and the elastic constants are read from the stresses, in the ground state's own method and magnetic order. The moduli are Hill's means for a dense polycrystal at 0 K. They say how a perfect crystal gives at first, and nothing of when it yields or breaks. Our DFT code, VASP or ABINIT gives the forces and stresses, and our own scripts fit the constants to them. Outside our DFT code they also relax the atoms, and they correct VASP's stress for its cutoff."}, "notes": ["VASP strained the relaxed crystal, in vdW-DF2."], "values": {"bulk_modulus_in_GPa": 78, "shear_modulus_in_GPa": 24, "Young's_modulus_in_GPa": 65}, "structure": {"cell": {"a": 2.953, "c": 4.826}, "sites": [["Cu", "2b", "1/3", "2/3", 0], ["H", "2b", "1/3", "2/3", 0.3765]], "relaxed_in": "vdW-DF2", "starting_structure": "a measured one from the Crystallography Open Database"}, "notes_on_the_results": {"notes": ["Elastic constants in GPa (atoms relaxed under strains of about 1%, x along a and y in the plane of a and b): C₁₁ = 111, C₁₂ = 64.1, C₁₃ = 61.5, C₃₃ = 108, C₄₄ = 24.1.", "A polycrystal, by Hill's mean: bulk modulus 78.3 GPa, shear modulus 23.9 GPa, Young's modulus 65.0 GPa, Poisson's ratio 0.36."]}, "run_times": {"this_calculation": ["The learned potential PET-OMat, finite-difference Hessian to precondition DFT's relaxation, 4 runs (4 atoms): 10 to 11 s each on 4 vCPUs (AMD EPYC), summing to 42 s.", "VASP, vdW-DF2 relaxation in a fixed cell for the elastic constants, 4 runs (4 atoms, 1,764 k-points, 2 steps): 35 s to 1.9 min each on 16 vCPUs, summing to 5.1 min.", "Together these used 84 vCPU-minutes."]}}